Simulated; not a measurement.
{"formula": "Sc2InN", "space_group": "P6_3/mmc", "property": "electron–phonon coupling and superconductivity", "method": {"name": "Harmonic phonons and their coupling to the electrons by linear response in r²SCAN, without spin–orbit coupling, and then the isotropic Eliashberg equations, with an assumed μ* of 0.13, the conventional value (arXiv:cond-mat/9604124), which we take at the phonons' root mean square energy", "program": "dft", "known_error": "In our tests on 39 superconductors it gave 0.3 to 5.5 times the measured transition temperature, and typically 1.3 times, on 20 its λ was typically 1.5 times the value inferred from experiment, and a few metals that hardly superconduct, or don't, got transitions of up to 12 K."}, "notes": ["The mesh of phonons stands for a supercell 13 Å wide. The electrons' smearing of 0.4 eV, with which the phonons were calculated, can hide a weak charge-density wave. For the sums over the Fermi surface, the phonons and their coupling were interpolated onto a much denser mesh.", "The anisotropic transition temperature is from equations that let the gap vary over the Fermi surface, and follow the density of states away from the Fermi level.", "With an eighth of the points on the mesh for the Fermi surface, λ comes out within 1%. The full mesh's density of states is within 3% of the converged one. The phonons' own mesh wasn't refined. At q = (0, 0, 0.5) and q = (0.5, 0, 0.5) in the reciprocal axes of the cell that is given, where a distortion would double the primitive cell, the phonons are merely interpolated, so an instability there could be missed.", "A transition temperature of zero means that none was found down to 0.1 K."], "structure": {"cell": {"a": 3.267, "c": 14.837}, "sites": [["Sc", "4f", "1/3", "2/3", 0.5808], ["In", "2c", "1/3", "2/3", 0.25], ["N", "2a", 0, 0, 0]], "relaxed_in": "r²SCAN", "starting_structure": "a calculated one, made by putting other elements into a structure from the Materials Project or the Crystallography Open Database and relaxing it with the learned potential PET-OMat"}, "values": {"electron_phonon_coupling_lambda": 0.34, "lambda_by_the_element_that_moves": {"Sc": 0.16, "In": 0.12, "N": 0.06}, "three_lowest_branches_share_of_lambda_percent": 22, "most_strongly_coupled_share_of_the_zone_that_gives_half_of_lambda_percent": 42, "superconducting_temperature_K": 0.0, "superconducting_temperature_at_other_mu_star_K": {"0.10": 0.33, "0.16": 0}, "superconducting_temperature_anisotropic_K": 0.22, "sommerfeld_coefficient_with_phonon_enhancement_mJ_per_K2_per_mol_of_formula_units": 6.9, "states_of_both_spins_at_fermi_level_per_eV_per_atom": 0.55, "plasma_energy_eV": 4.3, "root_mean_square_fermi_speed_1e6_m_per_s": 0.47, "coupling_weighted_logarithmic_mean_phonon_energy_meV": 23, "coupling_weighted_root_mean_square_phonon_energy_meV": 33, "lambda_times_mean_square_phonon_energy_meV2": 360, "phonon_energy_below_which_half_of_lambda_lies_meV": 27, "highest_phonon_energy_meV": 61}, "ground_state": {"method": "r²SCAN", "program": "dft", "energy_above_hull_meV_per_atom": 40, "magnetic_order": "none"}, "run_times": {"this_property": ["r²SCAN single point, 2 runs (8 atoms): 3 s (98 k-points) and 13 s (900 k-points) on 4 vCPUs.", "r²SCAN relaxation (8 atoms, 432 k-points, 2 steps): 10 s on 4 vCPUs (Intel Xeon 6975P-C).", "r²SCAN DFPT electron–phonon coupling with its ground state, Boltzmann resistivity and Eliashberg equations (8 atoms, 432 k-points, 16-point q-mesh, 8,192-point fine k- and q-mesh): 10 min on 60 vCPUs (AMD EPYC).", "Together these used 10 vCPU-hours."]}}